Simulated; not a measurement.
{"formula": "Y5Se5S2", "space_group": "C2/m", "property": "electric field gradients and quadrupole couplings", "method": {"name": "r²SCAN+rVV10", "program": "dft", "known_error": "In our tests on 74 crystals, 83 quadrupole couplings of various elements lay typically 10% from the measured ones, and within 25% four times in five, though small ones can be far off."}, "notes": ["The gradients are for atoms at rest. Vzz is the tensor's principal value of largest size. A coupling is the size of eQVzz/h, for the isotope's tabulated quadrupole moment Q (Stone, IAEA, INDC(NDS)-0833, 2021). A site's number counts its element's sites in the structure's order."], "caution": "Some of these results are doubtful; see the notes after them.", "structure": {"cell": {"a": 13.186, "b": 3.935, "c": 11.872, "beta": 105.42}, "sites": [["Y", "2a", 0, 0, 0], ["Y", "4i", 0.1103, 0, 0.4145], ["Y", "4i", 0.3098, 0, 0.1919], ["Se", "2d", 0, 0.5, 0.5], ["Se", "4i", 0.2561, 0, 0.6476], ["Se", "4i", 0.3389, 0, 0.9478], ["S", "4i", 0.0402, 0, 0.7882]], "relaxed_in": "r²SCAN+rVV10", "starting_structure": "a calculated one from the Alexandria database"}, "values": {"sites": {"Y1": {"Vzz_1e21_V_per_m2": -3.5, "asymmetry": 0.0}, "Y2": {"Vzz_1e21_V_per_m2": -0.58, "asymmetry": 0.52}, "Y3": {"Vzz_1e21_V_per_m2": 5.07, "asymmetry": 0.86}, "Se1": {"Vzz_1e21_V_per_m2": 1.09, "asymmetry": 0.16}, "Se2": {"Vzz_1e21_V_per_m2": -4.93, "asymmetry": 0.08}, "Se3": {"Vzz_1e21_V_per_m2": -3.02, "asymmetry": 0.18}, "S": {"Vzz_1e21_V_per_m2": -1.68, "asymmetry": 0.39, "Vzz_axis": "along c", "isotope": "33S", "quadrupole_coupling_size_MHz": 2.82, "highest_NQR_line_MHz": 1.44}}}, "ground_state": {"method": "r²SCAN+rVV10", "program": "dft", "energy_above_hull_meV_per_atom": 0, "magnetic_order": "none"}, "notes_on_the_results": {"notes": ["By Löwdin's projections, S's p orbital along the axis of Vzz holds 1.63 electrons, and the two across it 1.60 each on average. These counts move charge from anions to cations, so they compare only between sites with like neighbours, and to about 0.03 electron. In our tests an imbalance of under 0.2 electron followed the gradient poorly.", "At Y1, Y2, Y3, Se1, Se2 and Se3, a coarser mesh of k-points may change the gradient by up to a quarter, or by 0.04 × 10²¹ V/m² where it is small.", "Where the asymmetry is near 1, Vzz's sign and axis say little."]}, "run_times": {"this_property": ["r²SCAN+rVV10 single point with electric field gradients, 2 runs (12 atoms): 19 s (400 k-points) and 27 s (750 k-points) on 16 vCPUs (AMD EPYC).", "r²SCAN+rVV10 single point (12 atoms, 400 k-points): 22 s on 16 vCPUs (AMD EPYC).", "Together these used 18 vCPU-minutes."]}}